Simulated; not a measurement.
{"formula": "RbCuO2", "space_group": "Cmcm", "property": "spin–orbit splittings at the band edges", "method": {"name": "r²SCAN with spin–orbit coupling", "program": "dft", "known_error": "In our tests on 11 semiconductors with no atom heavier than tellurium, r²SCAN's split-off energies were typically 5% under the measured ones (in Carrier and Wei, arXiv:cond-mat/0403409), while its gaps are usually too narrow, and its spin splittings have had only one test against measurement (Sakano et al., arXiv:1205.3005)."}, "notes": ["The bands, and so the gap, were made self-consistent with spin–orbit coupling, with no atom moved.", "The crystal has an inversion, which with time reversal keeps every level twofold, so no band's spins are split.", "Coordinates of k are in the reciprocal axes of the conventional cell.", "The remaining notes are on the crystal's structure and ground state.", "In our tests on oxides and fluorides of Cu or Ag that is beyond divalent, the gap in r²SCAN was typically 45 to 65% narrower than HSE06's, which may itself be too wide."], "values": {"r²SCAN_gap_without_the_coupling_eV": 1.32, "r²SCAN_gap_with_the_coupling_eV": 1.32, "valence_top_at": "near k = (0.39, 0.08, 0)", "conduction_bottom_at": "near k = (0, 1, 0.48)", "valence_spin_splitting_meV": 0, "valence_spin_splitting_coefficient_α_eV_Å": 0, "conduction_spin_splitting_meV": 0, "conduction_spin_splitting_coefficient_α_eV_Å": 0}, "structure": {"cell": {"a": 4.84, "b": 11.878, "c": 5.407}, "sites": [["Rb", "4c", 0, 0.1915, 0.25], ["Cu", "4c", 0, 0.498, 0.25], ["O", "8f", 0, 0.3976, -0.0038]], "relaxed_in": "r²SCAN", "starting_structure": "a measured one from the Crystallography Open Database"}, "ground_state": {"method": "r²SCAN", "program": "dft", "energy_above_hull_meV_per_atom": 0, "magnetic_order": "none"}, "notes_on_the_results": {"notes": ["Without the coupling, neither edge is a threefold level that lies clear of the other bands, so no split-off energy is given."]}, "run_times": {"this_property": ["r²SCAN+SOC single point with band energies (8 atoms, 72 k-points, with a search for the band edges over many further k-points): 10 s on 16 vCPUs (AMD EPYC)."]}}